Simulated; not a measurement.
{"formula": "BaAuO2", "space_group": "C2/m", "property": "band gap", "method": {"name": "HSE06, without phonons or spin–orbit coupling, but for the values that name the coupling", "program": "dft", "known_error": "In our one test on a compound with trivalent Cu, Ag or Au, the mixed-valent AgO, HSE06's gap was a few tenths of an eV narrower than the measured one, though it often overstates other metals' gaps between d levels."}, "notes": ["If this gap lies between the filled and the empty d levels of Au, excitations within that shell can absorb light far below it.", "The change that spin–orbit coupling makes to the gap is from HSE06 made self-consistent with it.", "Coordinates of k are in the reciprocal axes of the conventional cell."], "structure": {"cell": {"a": 7.334, "b": 10.18, "c": 3.869, "beta": 90.19}, "sites": [["Ba", "4e", 0.25, 0.25, 0], ["Au", "2c", 0, 0, 0.5], ["Au", "2d", 0, 0.5, 0.5], ["O", "4h", 0, 0.1982, 0.5], ["O", "4i", 0.252, 0, 0.7263]], "relaxed_in": "r²SCAN", "starting_structure": "a calculated one from the Materials Project"}, "values": {"band_gap_eV": 2.74, "gap_type": "indirect", "valence_top_at": "zone-boundary point k = (0, 0, 0.5)", "conduction_bottom_at": "zone-boundary point k = (0.5, 0.5, −0.5)", "least_direct_gap_eV": 2.99, "least_direct_gap_at": "zone-boundary point k = (0, 1, 0)", "band_gap_with_spin_orbit_eV": 2.76, "least_direct_gap_with_spin_orbit_eV": 2.99}, "ground_state": {"method": "r²SCAN", "program": "dft", "energy_above_hull_meV_per_atom": 54, "band_gap_eV": 1.58, "band_gap_with_spin_orbit_eV": 1.61, "magnetic_order": "none"}, "notes_on_the_results": {"notes": ["In hindsight, the test on AgO probably shows no error of HSE06's."]}, "run_times": {"this_property": ["HSE06 single point with band energies, 2 runs (8 atoms): 6 s (30 k-points, bands at 2 k-points) and 14 s (54 k-points, bands at 7 k-points) on 16 vCPUs.", "HSE06+SOC single point with band energies (8 atoms, 30 k-points, bands at 2 k-points): 40 s on 16 vCPUs (AMD EPYC).", "Together these used 16 vCPU-minutes."]}}